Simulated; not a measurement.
{"material": "WIr on BeTe(001)", "family": "metallic compounds on III–V and II–VI semiconductors", "design": {"semiconductor": "BeTe", "face": "(001)", "contact": "WIr"}, "name": "WIr on BeTe(001)", "semiconductor": "BeTe", "semiconductor_face": "(001)", "contact": "WIr", "contact_structure": "relaxed from COD 1523681", "contact_space_group": "Pmma", "spin": "none, so any magnetic order is left out", "terminating_element": null, "segregated_element": null, "method": "Periodic cells of alternating semiconductor and contact, each with two interfaces and its own orientation of the contact, which takes the strain. The learned potential PET-MAD chose each cell's endings and arrangement. Our DFT code then relaxed all but the semiconductor's middle in r²SCAN (PAW, 480 eV). A barrier joins r²SCAN's Fermi level to the bulk's HSE06 band edges through the electrostatic potential in that middle, with spin–orbit coupling in the valence edge. It and the interface energy are means of the cell's two interfaces. The interface energy is against the bulk semiconductor and the strained contact, whose strain energy is the learned potential's, at the chemical potentials given, which are in the middle of any range that is left free, and against the pure element for any added atoms. That with no reservoir has each cell at the potentials that favour it least, of those that the two crystals allow. A relaxation has settled once its forces are under 0.12 eV/Å and the next step promises under 0.03 eV, or once they are under 0.35 eV/Å and two steps have gained under 0.03 eV.", "check_against_measurements": {"summary": "This method failed its comparison with measurements on such contacts. Against 47 published barriers of cleanly laid contacts on III–V crystals, nearly all pure metals and two on an antimony-covered face, it was 0.30 eV off (root mean square), and 0.19 eV too low on average. The difference between two contacts on one crystal was 0.22 eV off, which is worse than the 0.17 eV of predicting none, though the difference between two semiconductors under one metal did beat that. These compounds, the ordered alloys and interface energies are unchecked. So these values are this method's, and aren't known to be a real contact's.", "properties": {}}, "notes": ["every interface is clean and at 0 K; the search lets the outer 3 to 4 Å of each crystal mix, which for a reactive metal can take up most or all of the contact, as that may be only 11 Å thick", "the search is short and can miss the lowest arrangement, and the barriers have no image lowering or band bending", "the k-mesh is shifted to leave out the zone's centre, so states at a band's very edge aren't sampled; a negative barrier means that the Fermi level lies in the band, and its size is rough", "VASP supplied the band edges' small steps from the k-mesh to the true extrema, and the spin–orbit shift", "the comparison with measurements above has no II–VI crystal; in a separate one, electron barriers on ZnS, ZnTe and CdTe were nearly 0.4 eV too low"], "caution": "Some of these results are doubtful; see the notes after them.", "electron_barrier_eV": 1.97, "hole_barrier_eV": 0.44, "hse06_band_gap_eV": 2.41, "interface_energy_J_per_m2": 1.76, "interface_energy_with_no_reservoir_J_per_m2": 2.15, "values_are": "means over the cells", "cells_without_a_result": 0, "barrier_standard_error_eV": 0.14, "barrier_standard_error_is": "from the difference between a cell's two interfaces", "chemical_potentials_against_the_elements_eV": {"Be": -0.47, "Te": -0.47, "W": -0.3, "Ir": -0.3}, "cells": [{"contact_face": "(100)", "contact_strains_percent": [2.3, -2.3], "area_angstrom2": 80.1, "formula": "Be40Ir42Te45W41", "electron_barrier_eV": 1.86, "hole_barrier_eV": 0.55, "interface_energy_J_per_m2": 1.95, "rough_electron_barriers_at_the_semiconductors_upper_and_lower_faces_from_the_field_in_its_middle_eV": [1.31, 2.41], "k_mesh": [6, 2, 1], "largest_force_eV_per_angstrom": 0.109, "relaxation_settled": true, "thickest_mixed_layer_angstrom": 0.5, "contact_atoms": 83, "contact_atoms_over_3.6_angstrom_from_the_semiconductors": 56, "structure_from_the_learned_potential": {"lattice_angstrom": [[4.002, 4.002, 0.0], [-12.007, 8.005, 0.0], [-4.877, 0.862, 40.605]], "species": ["Ir", "W", "W", "Ir", "Ir", "Ir", "Ir", "W", "Ir", "W", "W", "W", "Be", "Ir", "W", "Ir", "Ir", "Ir", "W", "Ir", "Ir", "W", "W", "W", "Be", "Te", "Te", "Te", "Te", "Te", "Be", "Be", "Be", "Te", "Te", "Te", "Te", "Te", "Be", "Be", "Be", "Be", "Be", "Te", "Te", "Te", "Te", "Te", "Be", "Be", "Be", "Be", "Be", "Te", "Te", "Te", "Te", "Te", "Be", "Be", "Be", "Be", "Be", "Te", "Te", "Te", "Te", "Te", "Be", "Be", "Be", "Be", "Be", "Te", "Te", "Te", "Te", "Te", "Be", "Be", "Be", "Be", "Be", "Te", "Te", "Te", "Te", "Te", "Be", "Be", "Be", "Be", "Be", "Te", "Te", "Te", "Te", "Te", "Be", "Be", "Be", "Be", "Be", "Te", "Te", "Te", "Te", "Te", "W", "W", "Ir", "Ir", "Ir", "Ir", "Ir", "Ir", "W", "W", "W", "W", "W", "W", "W", "Ir", "Ir", "W", "Ir", "W", "W", "Ir", "Ir", "Ir", "W", "W", "W", "W", "W", "W", "Ir", "Ir", "Ir", "Ir", "Ir", "Ir", "Ir", "Ir", "Ir", "Ir", "Ir", "Ir", "W", "W", "W", "W", "W", "W", "W", "W", "W", "W", "W", "W", "Ir", "Ir", "Ir", "Ir", "Ir", "Ir"], "cartesian_positions_angstrom": [[-6.335, 4.342, -15.846], [-3.687, 3.673, -15.891], [-1.701, 5.662, -15.86], [-4.306, 6.315, -15.793], [-1.004, 3.0, -15.759], [-7.667, 9.676, -15.692], [0.968, 5.031, -15.742], [-5.006, 9.0, -15.726], [-9.649, 7.67, -15.68], [-0.359, 0.368, -15.708], [1.652, 2.37, -15.7], [-6.984, 7.039, -15.689], [-2.922, 7.061, -13.964], [-8.886, 10.92, -13.582], [-4.858, 4.83, -13.683], [-7.434, 5.442, -13.608], [-10.851, 8.863, -13.568], [-2.284, 4.208, -13.638], [-6.146, 10.139, -13.572], [-5.447, 7.519, -13.561], [-0.439, 6.331, -13.606], [0.433, 3.559, -13.5], [-1.623, 1.594, -13.498], [-8.15, 8.151, -13.426], [-1.978, 5.772, -12.024], [0.598, 5.398, -11.364], [0.144, 1.864, -11.357], [-4.265, 6.282, -11.385], [-8.039, 9.933, -11.233], [-8.051, 6.34, -11.231], [-6.037, 10.016, -9.842], [-6.015, 6.027, -9.666], [-9.973, 9.973, -9.648], [-1.989, 3.996, -8.667], [-1.986, 7.947, -8.572], [1.998, 4.017, -8.49], [-5.985, 8.065, -8.398], [-10.025, 7.954, -8.384], [-3.907, 3.998, -7.213], [-0.113, 4.013, -7.179], [-3.877, 8.004, -7.066], [3.915, 4.005, -7.023], [-7.993, 8.006, -6.994], [-0.008, 2.017, -5.656], [-7.994, 5.996, -5.633], [-8.01, 10.006, -5.621], [-0.0, 6.009, -5.684], [-3.995, 5.991, -5.673], [-6.004, 10.006, -4.245], [-2.001, 6.004, -4.245], [-6.004, 6.004, -4.245], [2.001, 2.001, -4.245], [-2.001, 2.001, -4.245], [-10.006, 8.005, -2.83], [-2.001, 8.005, -2.83], [-6.004, 8.005, -2.83], [2.001, 4.002, -2.83], [-2.001, 4.002, -2.83], [-4.002, 8.005, -1.415], [0.0, 4.002, -1.415], [-4.002, 4.002, -1.415], [-8.005, 8.005, -1.415], [4.002, 4.002, -1.415], [-8.005, 6.004, 0.0], [0.0, 6.004, 0.0], [-4.002, 6.004, 0.0], [-8.005, 10.006, 0.0], [0.0, 2.001, 0.0], [-2.001, 6.004, 1.415], [2.001, 2.001, 1.415], [-2.001, 2.001, 1.415], [-6.004, 6.004, 1.415], [-6.004, 10.006, 1.415], [-2.001, 8.005, 2.83], [2.001, 4.002, 2.83], [-2.001, 4.002, 2.83], [-6.004, 8.005, 2.83], [-10.006, 8.005, 2.83], [0.0, 4.002, 4.245], [-8.005, 8.005, 4.245], [4.002, 4.002, 4.245], [-4.002, 4.002, 4.245], [-4.002, 8.005, 4.245], [0.0, 5.992, 5.673], [-8.008, 10.016, 5.67], [-0.003, 2.0, 5.694], [-3.997, 6.003, 5.653], [-8.009, 6.001, 5.651], [-6.005, 6.007, 7.032], [-6.001, 10.016, 7.062], [-2.007, 5.99, 7.068], [2.01, 2.028, 7.1], [-2.016, 1.974, 7.104], [-6.006, 4.02, 8.462], [-9.944, 8.006, 8.492], [-6.006, 7.988, 8.468], [-2.064, 3.994, 8.507], [1.996, 4.0, 8.591], [-4.001, 7.997, 9.818], [-11.905, 7.992, 9.911], [-0.1, 3.992, 9.933], [-4.063, 4.042, 9.954], [-7.958, 7.976, 9.953], [-7.676, 9.965, 11.29], [-0.39, 6.042, 11.293], [-0.008, 1.978, 11.343], [-4.059, 6.085, 11.344], [-8.03, 5.923, 11.357], [-2.301, 6.361, 13.549], [-5.746, 9.761, 13.563], [-7.008, 5.035, 13.672], [-5.079, 7.076, 13.676], [0.369, 5.686, 13.763], [-8.453, 10.42, 13.759], [-1.713, 3.74, 13.781], [-10.405, 8.399, 13.763], [-4.309, 4.356, 13.748], [0.973, 3.019, 13.821], [-7.693, 7.707, 13.752], [-1.022, 1.057, 13.826], [-4.56, 8.552, 15.797], [-1.208, 5.22, 15.886], [-6.541, 6.546, 15.839], [-1.867, 7.857, 15.827], [-3.852, 5.876, 15.834], [-3.204, 3.208, 15.912], [-9.206, 7.181, 15.851], [-7.884, 11.877, 15.929], [-9.886, 9.88, 15.932], [-7.21, 9.209, 15.875], [-0.524, 2.527, 15.963], [1.463, 4.539, 15.971], [-1.045, 1.042, 18.213], [-4.387, 4.383, 18.122], [-7.718, 7.71, 18.117], [0.961, 3.046, 18.215], [-2.375, 6.382, 18.133], [-5.708, 9.709, 18.125], [0.273, 5.729, 18.175], [-7.059, 5.047, 18.092], [-10.395, 8.386, 18.151], [-1.724, 3.732, 18.162], [-5.05, 7.058, 18.084], [-8.392, 10.39, 18.157], [1.463, 4.538, 20.416], [-1.863, 7.863, 20.349], [-9.206, 7.2, 20.344], [-0.54, 2.538, 20.417], [-3.867, 5.862, 20.347], [-7.203, 9.2, 20.345], [-3.208, 3.213, 20.393], [-6.543, 6.538, 20.308], [-9.883, 9.878, 20.401], [-1.21, 5.209, 20.402], [-4.544, 8.538, 20.322], [-7.878, 11.882, 20.395], [-1.046, 1.041, 22.64], [-4.381, 4.373, 22.594], [-7.71, 7.71, 22.542], [0.951, 3.053, 22.645], [-2.382, 6.374, 22.598], [-5.718, 9.713, 22.554], [0.278, 5.723, 22.65], [-7.052, 5.04, 22.55], [-10.398, 8.393, 22.622], [-1.727, 3.724, 22.658], [-5.058, 7.034, 22.557], [-8.404, 10.405, 22.603]]}, "structure_relaxed_in_r2scan": {"lattice_angstrom": [[4.002, 4.002, 0.0], [-12.007, 8.005, 0.0], [-4.856, 0.869, 40.583]], "species": ["Ir", "W", "W", "Ir", "Ir", "Ir", "Ir", "W", "Ir", "W", "W", "W", "Be", "Ir", "W", "Ir", "Ir", "Ir", "W", "Ir", "Ir", "W", "W", "W", "Be", "Te", "Te", "Te", "Te", "Te", "Be", "Be", "Be", "Te", "Te", "Te", "Te", "Te", "Be", "Be", "Be", "Be", "Be", "Te", "Te", "Te", "Te", "Te", "Be", "Be", "Be", "Be", "Be", "Te", "Te", "Te", "Te", "Te", "Be", "Be", "Be", "Be", "Be", "Te", "Te", "Te", "Te", "Te", "Be", "Be", "Be", "Be", "Be", "Te", "Te", "Te", "Te", "Te", "Be", "Be", "Be", "Be", "Be", "Te", "Te", "Te", "Te", "Te", "Be", "Be", "Be", "Be", "Be", "Te", "Te", "Te", "Te", "Te", "Be", "Be", "Be", "Be", "Be", "Te", "Te", "Te", "Te", "Te", "W", "W", "Ir", "Ir", "Ir", "Ir", "Ir", "Ir", "W", "W", "W", "W", "W", "W", "W", "Ir", "Ir", "W", "Ir", "W", "W", "Ir", "Ir", "Ir", "W", "W", "W", "W", "W", "W", "Ir", "Ir", "Ir", "Ir", "Ir", "Ir", "Ir", "Ir", "Ir", "Ir", "Ir", "Ir", "W", "W", "W", "W", "W", "W", "W", "W", "W", "W", "W", "W", "Ir", "Ir", "Ir", "Ir", "Ir", "Ir"], "cartesian_positions_angstrom": [[-6.35, 4.336, -15.852], [-3.696, 3.667, -15.907], [-1.708, 5.677, -15.876], [-4.318, 6.332, -15.783], [-1.021, 3.03, -15.712], [-7.669, 9.676, -15.681], [0.964, 5.022, -15.704], [-5.017, 9.009, -15.727], [-9.668, 7.683, -15.694], [-0.377, 0.378, -15.717], [1.643, 2.374, -15.693], [-6.996, 7.036, -15.695], [-2.929, 7.028, -13.93], [-8.873, 10.922, -13.577], [-4.9, 4.812, -13.704], [-7.453, 5.429, -13.622], [-10.852, 8.851, -13.569], [-2.327, 4.241, -13.649], [-6.147, 10.146, -13.569], [-5.451, 7.509, -13.539], [-0.444, 6.344, -13.632], [0.438, 3.553, -13.475], [-1.606, 1.598, -13.464], [-8.174, 8.155, -13.449], [-1.924, 5.903, -12.039], [0.574, 5.437, -11.353], [0.166, 1.823, -11.334], [-4.234, 6.192, -11.397], [-8.062, 9.954, -11.237], [-8.04, 6.318, -11.242], [-6.035, 10.024, -9.871], [-6.049, 6.012, -9.69], [-9.976, 9.983, -9.65], [-1.994, 3.961, -8.59], [-1.984, 7.934, -8.55], [2.002, 4.028, -8.458], [-5.982, 8.054, -8.429], [-10.028, 7.958, -8.393], [-3.947, 4.006, -7.165], [-0.08, 4.005, -7.132], [-3.902, 8.002, -7.069], [3.94, 3.998, -7.015], [-7.992, 8.001, -7.017], [-0.006, 2.01, -5.646], [-7.993, 5.996, -5.64], [-8.009, 9.999, -5.625], [-0.002, 6.01, -5.672], [-3.994, 5.996, -5.666], [-6.004, 10.006, -4.245], [-2.001, 6.004, -4.245], [-6.004, 6.004, -4.245], [2.001, 2.001, -4.245], [-2.001, 2.001, -4.245], [-10.006, 8.005, -2.83], [-2.001, 8.005, -2.83], [-6.004, 8.005, -2.83], [2.001, 4.002, -2.83], [-2.001, 4.002, -2.83], [-4.002, 8.005, -1.415], [0.0, 4.002, -1.415], [-4.002, 4.002, -1.415], [-8.005, 8.005, -1.415], [4.002, 4.002, -1.415], [-8.005, 6.004, 0.0], [0.0, 6.004, 0.0], [-4.002, 6.004, 0.0], [-8.005, 10.006, 0.0], [0.0, 2.001, 0.0], [-2.001, 6.004, 1.415], [2.001, 2.001, 1.415], [-2.001, 2.001, 1.415], [-6.004, 6.004, 1.415], [-6.004, 10.006, 1.415], [-2.001, 8.005, 2.83], [2.001, 4.002, 2.83], [-2.001, 4.002, 2.83], [-6.004, 8.005, 2.83], [-10.006, 8.005, 2.83], [0.0, 4.002, 4.245], [-8.005, 8.005, 4.245], [4.002, 4.002, 4.245], [-4.002, 4.002, 4.245], [-4.002, 8.005, 4.245], [0.002, 5.988, 5.681], [-8.007, 10.019, 5.671], [-0.003, 1.998, 5.697], [-3.99, 6.0, 5.66], [-8.006, 5.998, 5.649], [-6.0, 5.996, 7.031], [-5.996, 10.009, 7.059], [-2.0, 5.976, 7.089], [2.012, 2.022, 7.101], [-2.013, 1.968, 7.114], [-5.999, 4.017, 8.468], [-9.93, 8.0, 8.485], [-6.003, 7.981, 8.457], [-2.047, 3.97, 8.538], [2.001, 3.991, 8.602], [-4.004, 8.004, 9.804], [-11.884, 7.965, 9.891], [-0.078, 3.967, 9.98], [-4.061, 4.033, 9.969], [-7.94, 7.966, 9.956], [-7.684, 9.963, 11.273], [-0.412, 6.04, 11.32], [0.054, 1.904, 11.37], [-4.079, 6.106, 11.327], [-8.02, 5.905, 11.345], [-2.353, 6.384, 13.572], [-5.742, 9.762, 13.594], [-7.021, 5.036, 13.662], [-5.074, 7.046, 13.673], [0.376, 5.682, 13.746], [-8.44, 10.396, 13.722], [-1.701, 3.721, 13.772], [-10.417, 8.433, 13.714], [-4.35, 4.368, 13.712], [0.956, 3.051, 13.832], [-7.723, 7.703, 13.716], [-1.047, 1.078, 13.824], [-4.562, 8.563, 15.79], [-1.201, 5.232, 15.862], [-6.562, 6.566, 15.826], [-1.868, 7.868, 15.815], [-3.848, 5.868, 15.804], [-3.218, 3.218, 15.896], [-9.223, 7.201, 15.801], [-7.897, 11.886, 15.88], [-9.889, 9.897, 15.89], [-7.213, 9.218, 15.839], [-0.528, 2.542, 15.933], [1.467, 4.544, 15.958], [-1.05, 1.053, 18.196], [-4.388, 4.398, 18.098], [-7.721, 7.726, 18.098], [0.956, 3.06, 18.197], [-2.392, 6.393, 18.122], [-5.723, 9.719, 18.094], [0.279, 5.747, 18.144], [-7.046, 5.056, 18.064], [-10.39, 8.394, 18.104], [-1.715, 3.742, 18.131], [-5.04, 7.058, 18.048], [-8.389, 10.397, 18.117], [1.467, 4.553, 20.396], [-1.859, 7.874, 20.34], [-9.213, 7.214, 20.32], [-0.544, 2.559, 20.401], [-3.866, 5.873, 20.34], [-7.206, 9.21, 20.327], [-3.205, 3.22, 20.383], [-6.539, 6.545, 20.28], [-9.875, 9.884, 20.365], [-1.203, 5.215, 20.39], [-4.545, 8.551, 20.297], [-7.872, 11.887, 20.35], [-1.04, 1.061, 22.616], [-4.375, 4.392, 22.603], [-7.713, 7.736, 22.508], [0.959, 3.064, 22.64], [-2.38, 6.401, 22.583], [-5.716, 9.74, 22.56], [0.285, 5.733, 22.639], [-7.045, 5.056, 22.533], [-10.396, 8.393, 22.605], [-1.713, 3.732, 22.662], [-5.043, 7.045, 22.54], [-8.395, 10.41, 22.583]]}}, {"contact_face": "(001)", "contact_strains_percent": [5.9, 2.3], "area_angstrom2": 80.1, "formula": "Be52Ir36Te45W24", "electron_barrier_eV": 2.1, "hole_barrier_eV": 0.3, "interface_energy_J_per_m2": 1.23, "rough_electron_barriers_at_the_semiconductors_upper_and_lower_faces_from_the_field_in_its_middle_eV": [2.24, 1.96], "k_mesh": [6, 2, 1], "largest_force_eV_per_angstrom": 0.039, "relaxation_settled": true, "thickest_mixed_layer_angstrom": 0.7, "contact_atoms": 60, "contact_atoms_over_3.6_angstrom_from_the_semiconductors": 24, "structure_from_the_learned_potential": {"lattice_angstrom": [[4.002, 4.002, 0.0], [-12.007, 8.005, 0.0], [-3.715, 4.242, 38.226]], "species": ["W", "W", "W", "W", "W", "W", "Ir", "Ir", "Ir", "Ir", "Ir", "Ir", "Be", "Ir", "Ir", "Ir", "Be", "Be", "Ir", "Ir", "Be", "Be", "Ir", "Be", "Be", "Te", "Te", "Te", "Be", "Te", "Te", "Be", "Be", "Te", "Te", "Te", "Te", "Te", "Be", "Be", "Be", "Be", "Be", "Te", "Te", "Te", "Te", "Te", "Be", "Be", "Be", "Be", "Be", "Te", "Te", "Te", "Te", "Te", "Be", "Be", "Be", "Be", "Be", "Te", "Te", "Te", "Te", "Te", "Be", "Be", "Be", "Be", "Be", "Te", "Te", "Te", "Te", "Te", "Be", "Be", "Be", "Be", "Be", "Te", "Te", "Te", "Te", "Te", "Be", "Be", "Be", "Be", "Be", "Te", "Te", "Te", "Te", "Te", "Be", "Be", "Be", "Be", "Te", "Te", "Te", "Te", "Be", "Te", "Ir", "Ir", "Be", "Be", "Be", "Ir", "Be", "Ir", "Be", "Ir", "Ir", "Be", "Be", "Ir", "Ir", "Ir", "Ir", "Ir", "Ir", "W", "W", "W", "W", "W", "W", "W", "W", "W", "W", "W", "W", "Ir", "Ir", "Ir", "Ir", "Ir", "Ir", "Ir", "Ir", "Ir", "Ir", "Ir", "Ir", "W", "W", "W", "W", "W", "W"], "cartesian_positions_angstrom": [[0.242, 1.883, -16.177], [-6.338, 8.555, -15.815], [-8.33, 6.562, -15.799], [-1.208, 7.418, -15.73], [-3.215, 5.386, -15.72], [2.359, 3.916, -16.095], [-0.532, 4.707, -15.827], [-2.516, 2.688, -15.798], [-7.002, 11.196, -15.292], [-3.741, 7.949, -15.03], [-9.104, 9.286, -15.225], [-5.743, 5.949, -15.024], [0.868, 1.009, -13.946], [-7.378, 7.642, -13.504], [-5.406, 9.623, -13.493], [-1.893, 6.075, -13.527], [-8.792, 11.161, -13.654], [0.364, 5.67, -13.921], [0.876, 3.277, -13.954], [-3.835, 4.019, -13.49], [-1.46, 3.778, -13.842], [-6.132, 4.348, -13.277], [-1.294, 1.438, -13.725], [-5.1, 7.356, -13.188], [-9.556, 7.821, -13.361], [-7.583, 9.806, -11.992], [-7.389, 5.699, -11.704], [-3.772, 5.958, -11.638], [1.391, 4.456, -12.111], [0.444, 1.796, -11.716], [-0.081, 6.178, -11.327], [-2.023, 5.923, -9.785], [-6.369, 6.068, -9.52], [2.055, 3.438, -8.547], [-1.977, 3.854, -8.585], [-6.023, 8.176, -8.567], [-9.982, 8.568, -8.51], [-2.033, 7.976, -8.437], [-11.981, 8.017, -7.089], [0.006, 3.91, -7.138], [-7.993, 8.115, -7.089], [-3.913, 3.987, -7.097], [-4.094, 7.994, -7.057], [-0.041, 1.98, -5.638], [-8.028, 6.048, -5.694], [-7.955, 10.051, -5.622], [0.024, 5.956, -5.707], [-4.008, 5.986, -5.662], [-6.004, 10.006, -4.245], [-2.001, 6.004, -4.245], [-6.004, 6.004, -4.245], [2.001, 2.001, -4.245], [-2.001, 2.001, -4.245], [-10.006, 8.005, -2.83], [-2.001, 8.005, -2.83], [-6.004, 8.005, -2.83], [2.001, 4.002, -2.83], [-2.001, 4.002, -2.83], [-4.002, 8.005, -1.415], [0.0, 4.002, -1.415], [-4.002, 4.002, -1.415], [-8.005, 8.005, -1.415], [4.002, 4.002, -1.415], [-8.005, 6.004, 0.0], [0.0, 6.004, 0.0], [-4.002, 6.004, 0.0], [-8.005, 10.006, 0.0], [0.0, 2.001, 0.0], [-2.001, 6.004, 1.415], [2.001, 2.001, 1.415], [-2.001, 2.001, 1.415], [-6.004, 6.004, 1.415], [-6.004, 10.006, 1.415], [-2.001, 8.005, 2.83], [2.001, 4.002, 2.83], [-2.001, 4.002, 2.83], [-6.004, 8.005, 2.83], [-10.006, 8.005, 2.83], [0.0, 4.002, 4.245], [-8.005, 8.005, 4.245], [4.002, 4.002, 4.245], [-4.002, 4.002, 4.245], [-4.002, 8.005, 4.245], [-0.038, 5.989, 5.665], [-7.972, 10.002, 5.659], [0.003, 1.996, 5.638], [-4.016, 6.004, 5.664], [-7.998, 6.02, 5.661], [-9.993, 9.977, 7.029], [-2.019, 2.018, 7.037], [-5.965, 10.034, 7.1], [-6.006, 5.989, 7.105], [-2.055, 6.004, 7.15], [2.054, 3.981, 8.383], [-2.09, 3.917, 8.531], [-5.941, 4.015, 8.506], [-9.973, 8.043, 8.539], [-5.973, 8.05, 8.54], [0.045, 3.876, 9.649], [3.954, 4.014, 9.877], [-7.96, 8.229, 9.968], [-3.888, 8.186, 9.824], [-0.61, 5.791, 11.001], [-0.144, 2.024, 11.182], [-7.85, 10.193, 11.466], [-7.722, 6.205, 11.304], [-2.272, 3.205, 11.533], [-3.919, 6.588, 11.905], [-2.035, 4.877, 13.075], [-3.869, 2.855, 13.196], [0.901, 1.769, 13.473], [-8.43, 7.089, 13.779], [-6.412, 9.097, 13.808], [-6.012, 6.674, 13.494], [-5.662, 4.4, 13.366], [-3.978, 8.654, 13.568], [2.936, 3.768, 13.684], [-8.823, 9.514, 13.905], [-10.823, 7.484, 13.923], [0.1, 4.624, 13.73], [-1.63, 2.729, 13.694], [-3.992, 4.788, 15.03], [1.294, 3.403, 15.228], [-2.047, 6.803, 15.035], [-0.679, 1.404, 15.271], [-7.326, 8.014, 15.741], [-5.301, 10.009, 15.757], [-4.622, 7.304, 15.722], [-6.594, 5.333, 15.734], [0.635, 6.163, 15.785], [-10.126, 8.806, 16.109], [-8.113, 10.792, 16.117], [-1.376, 4.174, 15.809], [-5.042, 3.783, 17.369], [-8.709, 7.415, 17.955], [0.142, 2.582, 17.607], [-3.055, 5.809, 17.393], [-6.698, 9.412, 17.956], [2.14, 4.571, 17.603], [-3.982, 8.704, 17.944], [-11.291, 7.995, 18.525], [-2.492, 3.237, 18.173], [-6.006, 6.715, 17.95], [-9.285, 9.997, 18.521], [-0.492, 5.237, 18.169], [-2.227, 6.964, 19.7], [-5.554, 10.272, 20.264], [-1.007, 1.738, 20.029], [-4.234, 4.955, 19.682], [-7.547, 8.259, 20.255], [0.991, 3.74, 20.027], [-6.814, 5.532, 20.249], [-10.451, 9.181, 20.829], [-1.668, 4.414, 20.64], [-4.837, 7.546, 20.225], [-8.442, 11.163, 20.832], [0.331, 6.399, 20.605]]}, "structure_relaxed_in_r2scan": {"lattice_angstrom": [[4.002, 4.002, 0.0], [-12.007, 8.005, 0.0], [-3.709, 4.191, 38.138]], "species": ["W", "W", "W", "W", "W", "W", "Ir", "Ir", "Ir", "Ir", "Ir", "Ir", "Be", "Ir", "Ir", "Ir", "Be", "Be", "Ir", "Ir", "Be", "Be", "Ir", "Be", "Be", "Te", "Te", "Te", "Be", "Te", "Te", "Be", "Be", "Te", "Te", "Te", "Te", "Te", "Be", "Be", "Be", "Be", "Be", "Te", "Te", "Te", "Te", "Te", "Be", "Be", "Be", "Be", "Be", "Te", "Te", "Te", "Te", "Te", "Be", "Be", "Be", "Be", "Be", "Te", "Te", "Te", "Te", "Te", "Be", "Be", "Be", "Be", "Be", "Te", "Te", "Te", "Te", "Te", "Be", "Be", "Be", "Be", "Be", "Te", "Te", "Te", "Te", "Te", "Be", "Be", "Be", "Be", "Be", "Te", "Te", "Te", "Te", "Te", "Be", "Be", "Be", "Be", "Te", "Te", "Te", "Te", "Be", "Te", "Ir", "Ir", "Be", "Be", "Be", "Ir", "Be", "Ir", "Be", "Ir", "Ir", "Be", "Be", "Ir", "Ir", "Ir", "Ir", "Ir", "Ir", "W", "W", "W", "W", "W", "W", "W", "W", "W", "W", "W", "W", "Ir", "Ir", "Ir", "Ir", "Ir", "Ir", "Ir", "Ir", "Ir", "Ir", "Ir", "Ir", "W", "W", "W", "W", "W", "W"], "cartesian_positions_angstrom": [[0.257, 1.883, -16.077], [-6.309, 8.484, -15.746], [-8.277, 6.489, -15.757], [-1.172, 7.374, -15.68], [-3.165, 5.356, -15.695], [2.355, 3.9, -16.006], [-0.481, 4.665, -15.791], [-2.469, 2.643, -15.762], [-6.963, 11.124, -15.219], [-3.698, 7.888, -15.034], [-9.076, 9.271, -15.126], [-5.687, 5.887, -15.023], [0.859, 0.961, -13.904], [-7.342, 7.557, -13.455], [-5.358, 9.555, -13.45], [-1.873, 6.073, -13.468], [-8.803, 11.276, -13.693], [0.389, 5.626, -13.885], [0.897, 3.259, -13.843], [-3.817, 3.996, -13.435], [-1.441, 3.806, -13.828], [-6.144, 4.365, -13.251], [-1.294, 1.479, -13.611], [-5.062, 7.282, -13.215], [-9.527, 7.747, -13.416], [-7.612, 9.788, -12.174], [-7.414, 5.651, -11.646], [-3.773, 5.96, -11.634], [1.372, 4.458, -12.047], [0.466, 1.749, -11.64], [-0.086, 6.185, -11.331], [-2.065, 5.946, -9.775], [-6.436, 6.063, -9.466], [2.061, 3.418, -8.504], [-1.976, 3.868, -8.594], [-6.042, 8.179, -8.572], [-9.989, 8.534, -8.461], [-2.044, 7.975, -8.419], [-11.982, 8.01, -7.057], [-0.0, 3.916, -7.127], [-7.997, 8.107, -7.064], [-3.91, 3.99, -7.094], [-4.117, 7.998, -7.052], [-0.051, 1.986, -5.634], [-8.031, 6.042, -5.687], [-7.951, 10.043, -5.61], [0.024, 5.96, -5.709], [-4.011, 5.992, -5.664], [-6.004, 10.006, -4.245], [-2.001, 6.004, -4.245], [-6.004, 6.004, -4.245], [2.001, 2.001, -4.245], [-2.001, 2.001, -4.245], [-10.006, 8.005, -2.83], [-2.001, 8.005, -2.83], [-6.004, 8.005, -2.83], [2.001, 4.002, -2.83], [-2.001, 4.002, -2.83], [-4.002, 8.005, -1.415], [0.0, 4.002, -1.415], [-4.002, 4.002, -1.415], [-8.005, 8.005, -1.415], [4.002, 4.002, -1.415], [-8.005, 6.004, 0.0], [0.0, 6.004, 0.0], [-4.002, 6.004, 0.0], [-8.005, 10.006, 0.0], [0.0, 2.001, 0.0], [-2.001, 6.004, 1.415], [2.001, 2.001, 1.415], [-2.001, 2.001, 1.415], [-6.004, 6.004, 1.415], [-6.004, 10.006, 1.415], [-2.001, 8.005, 2.83], [2.001, 4.002, 2.83], [-2.001, 4.002, 2.83], [-6.004, 8.005, 2.83], [-10.006, 8.005, 2.83], [0.0, 4.002, 4.245], [-8.005, 8.005, 4.245], [4.002, 4.002, 4.245], [-4.002, 4.002, 4.245], [-4.002, 8.005, 4.245], [-0.036, 6.0, 5.652], [-7.973, 10.008, 5.666], [0.007, 2.002, 5.636], [-4.017, 6.009, 5.659], [-7.993, 6.024, 5.671], [-9.994, 9.999, 7.029], [-2.014, 2.038, 7.016], [-5.967, 10.044, 7.098], [-5.997, 5.987, 7.104], [-2.047, 6.005, 7.111], [2.037, 4.015, 8.38], [-2.102, 3.949, 8.494], [-5.952, 4.004, 8.495], [-9.982, 8.063, 8.542], [-5.964, 8.06, 8.546], [0.019, 3.914, 9.62], [3.935, 4.058, 9.859], [-7.958, 8.235, 9.942], [-3.889, 8.17, 9.838], [-0.628, 5.811, 11.032], [-0.126, 2.074, 11.162], [-7.874, 10.213, 11.434], [-7.774, 6.223, 11.306], [-2.263, 3.117, 11.595], [-3.931, 6.551, 11.859], [-2.061, 4.818, 13.091], [-3.842, 2.79, 13.229], [0.904, 1.701, 13.457], [-8.483, 7.069, 13.757], [-6.396, 9.06, 13.792], [-6.027, 6.606, 13.437], [-5.658, 4.35, 13.372], [-3.968, 8.593, 13.51], [2.919, 3.726, 13.694], [-8.828, 9.477, 13.825], [-10.844, 7.424, 13.825], [0.069, 4.536, 13.768], [-1.571, 2.691, 13.734], [-4.008, 4.768, 15.032], [1.301, 3.346, 15.254], [-2.093, 6.77, 15.041], [-0.668, 1.338, 15.29], [-7.327, 7.968, 15.701], [-5.306, 9.966, 15.72], [-4.63, 7.284, 15.674], [-6.617, 5.303, 15.685], [0.618, 6.114, 15.8], [-10.096, 8.707, 15.996], [-8.058, 10.71, 16.026], [-1.404, 4.122, 15.809], [-5.133, 3.804, 17.379], [-8.73, 7.397, 17.896], [0.092, 2.564, 17.603], [-3.13, 5.824, 17.409], [-6.719, 9.387, 17.904], [2.099, 4.562, 17.59], [-3.972, 8.647, 17.916], [-11.311, 7.972, 18.436], [-2.524, 3.205, 18.152], [-6.018, 6.671, 17.925], [-9.313, 9.974, 18.428], [-0.521, 5.209, 18.151], [-2.186, 6.865, 19.724], [-5.492, 10.174, 20.205], [-0.977, 1.656, 20.001], [-4.188, 4.869, 19.698], [-7.493, 8.157, 20.199], [1.014, 3.662, 20.014], [-6.756, 5.432, 20.211], [-10.365, 9.031, 20.72], [-1.616, 4.31, 20.643], [-4.791, 7.453, 20.195], [-8.363, 11.028, 20.718], [0.393, 6.28, 20.563]]}}, {"contact_face": "(100)", "contact_strains_percent": [1.8, -1.8], "area_angstrom2": 80.1, "formula": "Be40Ir42Te45W39", "electron_barrier_eV": 2.17, "hole_barrier_eV": 0.24, "interface_energy_J_per_m2": 1.98, "rough_electron_barriers_at_the_semiconductors_upper_and_lower_faces_from_the_field_in_its_middle_eV": [2.12, 2.22], "k_mesh": [6, 2, 1], "largest_force_eV_per_angstrom": 0.095, "relaxation_settled": true, "thickest_mixed_layer_angstrom": 0.7, "contact_atoms": 81, "contact_atoms_over_3.6_angstrom_from_the_semiconductors": 50, "structure_from_the_learned_potential": {"lattice_angstrom": [[4.002, 4.002, 0.0], [-12.007, 8.005, 0.0], [3.492, -5.648, 40.323]], "species": ["Ir", "Ir", "Ir", "W", "Ir", "Ir", "W", "Ir", "W", "W", "W", "W", "Be", "Be", "W", "Ir", "Ir", "W", "Ir", "W", "Ir", "Ir", "Ir", "W", "Te", "Te", "Te", "Te", "Te", "Be", "Be", "Be", "Te", "Te", "Te", "Te", "Te", "Be", "Be", "Be", "Be", "Be", "Te", "Te", "Te", "Te", "Te", "Be", "Be", "Be", "Be", "Be", "Te", "Te", "Te", "Te", "Te", "Be", "Be", "Be", "Be", "Be", "Te", "Te", "Te", "Te", "Te", "Be", "Be", "Be", "Be", "Be", "Te", "Te", "Te", "Te", "Te", "Be", "Be", "Be", "Be", "Be", "Te", "Te", "Te", "Te", "Te", "Be", "Be", "Be", "Be", "Be", "Te", "Te", "Te", "Te", "Te", "Be", "Be", "Be", "Te", "Te", "Te", "Te", "Te", "Be", "W", "W", "Ir", "Ir", "W", "Ir", "Ir", "Ir", "Ir", "W", "W", "Be", "Ir", "W", "Ir", "W", "W", "W", "W", "Ir", "Ir", "W", "Ir", "Ir", "Ir", "Ir", "Ir", "Ir", "Ir", "Ir", "W", "W", "W", "W", "W", "W", "W", "W", "W", "W", "W", "W", "Ir", "Ir", "Ir", "Ir", "Ir", "Ir", "Ir", "Ir", "Ir", "Ir", "Ir", "Ir", "W", "W", "W", "W", "W", "W"], "cartesian_positions_angstrom": [[-2.491, 6.483, -15.807], [-5.158, 7.107, -15.791], [-7.846, 7.757, -15.734], [0.815, 3.156, -15.744], [0.162, 5.809, -15.723], [-10.537, 8.439, -15.716], [-8.51, 10.494, -15.723], [-1.16, 1.109, -15.701], [-7.183, 5.178, -15.734], [-5.85, 9.794, -15.722], [-4.472, 4.524, -15.722], [-1.837, 3.826, -15.71], [-3.763, 6.735, -13.937], [-6.428, 7.233, -13.89], [-1.476, 5.447, -13.619], [1.999, 2.135, -13.603], [-5.93, 4.227, -13.626], [-9.333, 7.41, -13.612], [-0.649, 2.788, -13.602], [1.283, 4.736, -13.59], [-7.413, 9.359, -13.597], [-4.672, 8.789, -13.567], [-3.325, 3.4, -13.531], [0.041, 0.114, -13.33], [-4.132, 5.382, -11.958], [-8.091, 6.173, -11.416], [0.051, 5.814, -11.34], [-7.951, 10.274, -11.2], [-0.086, 1.876, -11.174], [1.988, 2.01, -9.856], [-5.929, 9.99, -9.768], [-2.058, 2.003, -9.683], [-5.966, 7.925, -8.558], [-2.04, 4.093, -8.538], [-2.003, 8.001, -8.588], [-9.953, 8.032, -8.436], [1.965, 3.964, -8.399], [-3.924, 7.995, -7.162], [-4.099, 4.023, -7.151], [-7.874, 8.005, -7.075], [-0.124, 4.003, -7.054], [-11.988, 8.003, -7.029], [-0.007, 1.998, -5.64], [-7.999, 6.001, -5.661], [-7.993, 10.003, -5.643], [-0.005, 6.011, -5.657], [-4.003, 6.008, -5.655], [-6.004, 10.006, -4.245], [-2.001, 6.004, -4.245], [-6.004, 6.004, -4.245], [2.001, 2.001, -4.245], [-2.001, 2.001, -4.245], [-10.006, 8.005, -2.83], [-2.001, 8.005, -2.83], [-6.004, 8.005, -2.83], [2.001, 4.002, -2.83], [-2.001, 4.002, -2.83], [-4.002, 8.005, -1.415], [0.0, 4.002, -1.415], [-4.002, 4.002, -1.415], [-8.005, 8.005, -1.415], [4.002, 4.002, -1.415], [-8.005, 6.004, 0.0], [0.0, 6.004, 0.0], [-4.002, 6.004, 0.0], [-8.005, 10.006, 0.0], [0.0, 2.001, 0.0], [-2.001, 6.004, 1.415], [2.001, 2.001, 1.415], [-2.001, 2.001, 1.415], [-6.004, 6.004, 1.415], [-6.004, 10.006, 1.415], [-2.001, 8.005, 2.83], [2.001, 4.002, 2.83], [-2.001, 4.002, 2.83], [-6.004, 8.005, 2.83], [-10.006, 8.005, 2.83], [0.0, 4.002, 4.245], [-8.005, 8.005, 4.245], [4.002, 4.002, 4.245], [-4.002, 4.002, 4.245], [-4.002, 8.005, 4.245], [-0.01, 5.995, 5.595], [-7.966, 9.996, 5.684], [0.027, 1.993, 5.623], [-4.061, 6.03, 5.674], [-8.02, 6.004, 5.718], [-2.009, 5.992, 6.961], [-1.996, 1.886, 6.966], [-9.996, 9.962, 7.117], [-6.057, 6.096, 7.175], [-6.004, 10.114, 7.244], [-2.033, 3.946, 8.29], [-5.919, 3.96, 8.416], [-9.814, 8.072, 8.57], [2.098, 4.008, 8.446], [-6.013, 8.051, 8.809], [0.01, 4.022, 9.494], [-3.859, 7.758, 9.768], [-3.908, 3.895, 9.786], [-0.113, 5.874, 11.083], [-7.486, 11.028, 11.17], [-3.761, 5.736, 11.36], [-0.031, 2.32, 11.298], [-7.641, 5.614, 11.384], [-6.649, 8.739, 11.595], [-1.813, 5.779, 13.404], [-0.474, 0.462, 13.359], [-5.242, 8.991, 13.384], [-7.93, 9.636, 13.429], [-9.89, 7.694, 13.49], [1.483, 2.49, 13.471], [-3.889, 3.903, 13.513], [-6.559, 4.397, 13.523], [-1.206, 3.13, 13.507], [0.85, 5.156, 13.536], [-7.175, 7.097, 13.597], [-4.345, 6.803, 13.774], [0.992, 0.793, 15.594], [-6.36, 10.142, 15.622], [-0.328, 6.185, 15.632], [-2.34, 4.201, 15.647], [-5.032, 4.876, 15.657], [2.998, 2.847, 15.62], [0.321, 3.511, 15.643], [-5.66, 7.467, 15.673], [-1.652, 1.484, 15.657], [-7.71, 5.468, 15.691], [-2.984, 6.799, 15.677], [-8.356, 8.137, 15.692], [-6.519, 4.456, 17.896], [-3.856, 3.799, 17.884], [-5.19, 9.125, 17.899], [-7.854, 9.799, 17.877], [1.488, 2.454, 17.856], [-1.181, 3.136, 17.881], [-4.496, 6.433, 17.928], [-1.83, 5.774, 17.904], [-7.171, 7.097, 17.904], [-9.853, 7.755, 17.891], [-0.502, 0.433, 17.898], [0.831, 5.108, 17.887], [-7.691, 5.5, 20.135], [-5.024, 4.831, 20.132], [-6.365, 10.169, 20.124], [2.981, 2.829, 20.1], [0.32, 3.499, 20.104], [-2.355, 4.17, 20.123], [-3.006, 6.821, 20.135], [-0.341, 6.154, 20.119], [-5.68, 7.486, 20.13], [-8.348, 8.148, 20.113], [1.0, 0.824, 20.105], [-1.673, 1.487, 20.1], [-6.516, 4.454, 22.375], [-3.852, 3.787, 22.362], [-5.189, 9.126, 22.355], [-7.864, 9.794, 22.354], [1.493, 2.473, 22.363], [-1.176, 3.123, 22.346], [-4.514, 6.434, 22.337], [-1.847, 5.767, 22.35], [-7.171, 7.114, 22.35], [-9.842, 7.766, 22.322], [-0.502, 0.427, 22.3], [0.825, 5.099, 22.312]]}, "structure_relaxed_in_r2scan": {"lattice_angstrom": [[4.002, 4.002, 0.0], [-12.007, 8.005, 0.0], [3.505, -5.662, 40.312]], "species": ["Ir", "Ir", "Ir", "W", "Ir", "Ir", "W", "Ir", "W", "W", "W", "W", "Be", "Be", "W", "Ir", "Ir", "W", "Ir", "W", "Ir", "Ir", "Ir", "W", "Te", "Te", "Te", "Te", "Te", "Be", "Be", "Be", "Te", "Te", "Te", "Te", "Te", "Be", "Be", "Be", "Be", "Be", "Te", "Te", "Te", "Te", "Te", "Be", "Be", "Be", "Be", "Be", "Te", "Te", "Te", "Te", "Te", "Be", "Be", "Be", "Be", "Be", "Te", "Te", "Te", "Te", "Te", "Be", "Be", "Be", "Be", "Be", "Te", "Te", "Te", "Te", "Te", "Be", "Be", "Be", "Be", "Be", "Te", "Te", "Te", "Te", "Te", "Be", "Be", "Be", "Be", "Be", "Te", "Te", "Te", "Te", "Te", "Be", "Be", "Be", "Te", "Te", "Te", "Te", "Te", "Be", "W", "W", "Ir", "Ir", "W", "Ir", "Ir", "Ir", "Ir", "W", "W", "Be", "Ir", "W", "Ir", "W", "W", "W", "W", "Ir", "Ir", "W", "Ir", "Ir", "Ir", "Ir", "Ir", "Ir", "Ir", "Ir", "W", "W", "W", "W", "W", "W", "W", "W", "W", "W", "W", "W", "Ir", "Ir", "Ir", "Ir", "Ir", "Ir", "Ir", "Ir", "Ir", "Ir", "Ir", "Ir", "W", "W", "W", "W", "W", "W"], "cartesian_positions_angstrom": [[-2.489, 6.484, -15.78], [-5.158, 7.104, -15.8], [-7.864, 7.751, -15.76], [0.828, 3.142, -15.76], [0.159, 5.808, -15.679], [-10.553, 8.434, -15.694], [-8.506, 10.502, -15.71], [-1.168, 1.091, -15.683], [-7.187, 5.16, -15.686], [-5.846, 9.778, -15.728], [-4.478, 4.509, -15.71], [-1.83, 3.823, -15.702], [-3.8, 6.72, -13.934], [-6.447, 7.31, -13.929], [-1.565, 5.434, -13.603], [1.98, 2.103, -13.607], [-5.944, 4.166, -13.593], [-9.345, 7.382, -13.638], [-0.656, 2.771, -13.618], [1.271, 4.718, -13.59], [-7.44, 9.381, -13.612], [-4.67, 8.78, -13.536], [-3.329, 3.378, -13.485], [-0.006, 0.087, -13.261], [-4.112, 5.37, -11.91], [-8.064, 6.229, -11.437], [0.05, 5.788, -11.326], [-7.95, 10.232, -11.182], [-0.076, 1.892, -11.183], [2.004, 2.007, -9.861], [-5.942, 9.993, -9.78], [-2.041, 2.027, -9.7], [-5.955, 7.914, -8.538], [-2.039, 4.11, -8.509], [-2.004, 7.999, -8.533], [-9.954, 8.026, -8.443], [1.963, 3.982, -8.42], [-3.95, 8.003, -7.124], [-4.073, 4.018, -7.116], [-7.891, 8.007, -7.075], [-0.103, 4.006, -7.051], [-11.992, 8.002, -7.045], [-0.007, 2.0, -5.65], [-7.999, 6.006, -5.66], [-7.992, 10.005, -5.652], [-0.003, 6.011, -5.654], [-4.003, 6.009, -5.654], [-6.004, 10.006, -4.245], [-2.001, 6.004, -4.245], [-6.004, 6.004, -4.245], [2.001, 2.001, -4.245], [-2.001, 2.001, -4.245], [-10.006, 8.005, -2.83], [-2.001, 8.005, -2.83], [-6.004, 8.005, -2.83], [2.001, 4.002, -2.83], [-2.001, 4.002, -2.83], [-4.002, 8.005, -1.415], [0.0, 4.002, -1.415], [-4.002, 4.002, -1.415], [-8.005, 8.005, -1.415], [4.002, 4.002, -1.415], [-8.005, 6.004, 0.0], [0.0, 6.004, 0.0], [-4.002, 6.004, 0.0], [-8.005, 10.006, 0.0], [0.0, 2.001, 0.0], [-2.001, 6.004, 1.415], [2.001, 2.001, 1.415], [-2.001, 2.001, 1.415], [-6.004, 6.004, 1.415], [-6.004, 10.006, 1.415], [-2.001, 8.005, 2.83], [2.001, 4.002, 2.83], [-2.001, 4.002, 2.83], [-6.004, 8.005, 2.83], [-10.006, 8.005, 2.83], [0.0, 4.002, 4.245], [-8.005, 8.005, 4.245], [4.002, 4.002, 4.245], [-4.002, 4.002, 4.245], [-4.002, 8.005, 4.245], [-0.005, 5.999, 5.606], [-7.965, 10.002, 5.68], [0.02, 2.0, 5.627], [-4.036, 6.024, 5.661], [-8.006, 6.011, 5.694], [-1.999, 6.001, 6.976], [-2.0, 1.912, 6.974], [-10.003, 9.993, 7.084], [-6.024, 6.096, 7.123], [-5.985, 10.09, 7.193], [-2.023, 3.968, 8.334], [-5.923, 3.986, 8.42], [-9.781, 8.081, 8.524], [2.115, 4.023, 8.441], [-6.014, 8.033, 8.692], [0.03, 4.072, 9.5], [-3.894, 7.822, 9.728], [-3.926, 3.95, 9.808], [-0.113, 5.918, 11.102], [-7.49, 10.979, 11.192], [-3.828, 5.819, 11.401], [-0.002, 2.365, 11.34], [-7.725, 5.66, 11.373], [-6.689, 8.691, 11.742], [-1.839, 5.718, 13.374], [-0.463, 0.431, 13.312], [-5.214, 9.036, 13.455], [-7.922, 9.657, 13.485], [-9.896, 7.722, 13.513], [1.467, 2.466, 13.516], [-3.897, 3.837, 13.506], [-6.568, 4.383, 13.516], [-1.194, 3.125, 13.539], [0.839, 5.162, 13.544], [-7.151, 7.068, 13.616], [-4.378, 6.854, 13.779], [0.988, 0.791, 15.618], [-6.349, 10.149, 15.651], [-0.349, 6.145, 15.619], [-2.335, 4.176, 15.675], [-5.005, 4.859, 15.64], [3.009, 2.838, 15.648], [0.333, 3.494, 15.666], [-5.677, 7.454, 15.701], [-1.668, 1.455, 15.663], [-7.699, 5.45, 15.716], [-2.998, 6.783, 15.674], [-8.362, 8.122, 15.698], [-6.511, 4.429, 17.881], [-3.86, 3.768, 17.862], [-5.187, 9.101, 17.919], [-7.855, 9.767, 17.888], [1.495, 2.437, 17.86], [-1.184, 3.105, 17.885], [-4.516, 6.411, 17.949], [-1.856, 5.753, 17.89], [-7.188, 7.083, 17.904], [-9.871, 7.743, 17.909], [-0.516, 0.417, 17.926], [0.82, 5.094, 17.885], [-7.677, 5.488, 20.145], [-5.006, 4.823, 20.133], [-6.341, 10.163, 20.131], [3.0, 2.817, 20.123], [0.334, 3.498, 20.122], [-2.344, 4.149, 20.118], [-3.008, 6.803, 20.129], [-0.345, 6.14, 20.12], [-5.679, 7.477, 20.127], [-8.344, 8.139, 20.131], [0.999, 0.83, 20.115], [-1.673, 1.481, 20.113], [-6.516, 4.417, 22.382], [-3.849, 3.769, 22.364], [-5.193, 9.101, 22.361], [-7.865, 9.771, 22.39], [1.498, 2.457, 22.388], [-1.166, 3.106, 22.351], [-4.524, 6.419, 22.306], [-1.853, 5.742, 22.369], [-7.171, 7.088, 22.368], [-9.843, 7.752, 22.334], [-0.506, 0.409, 22.287], [0.828, 5.079, 22.312]]}}, {"contact_face": "(001)", "contact_strains_percent": [2.3, -4.7], "area_angstrom2": 48.1, "formula": "Be24Ir28Te23W24", "electron_barrier_eV": 1.74, "hole_barrier_eV": 0.67, "interface_energy_J_per_m2": 1.87, "rough_electron_barriers_at_the_semiconductors_upper_and_lower_faces_from_the_field_in_its_middle_eV": [1.85, 1.63], "k_mesh": [6, 4, 1], "largest_force_eV_per_angstrom": 0.048, "relaxation_settled": true, "thickest_mixed_layer_angstrom": 0.0, "contact_atoms": 52, "contact_atoms_over_3.6_angstrom_from_the_semiconductors": 32, "structure_from_the_learned_potential": {"lattice_angstrom": [[4.002, 4.002, 0.0], [-8.005, 4.002, 0.0], [-1.038, 1.049, 38.039]], "species": ["W", "W", "W", "W", "Ir", "Ir", "Ir", "Ir", "Ir", "Ir", "Ir", "Ir", "Be", "Be", "Be", "Be", "Te", "Te", "Te", "Be", "Be", "Be", "Te", "Te", "Te", "Be", "Be", "Be", "Te", "Te", "Te", "Be", "Be", "Be", "Te", "Te", "Te", "Be", "Be", "Be", "Te", "Te", "Te", "Be", "Be", "Be", "Te", "Te", "Te", "Be", "Be", "Be", "Te", "Te", "Te", "Te", "Te", "Be", "Be", "Ir", "Ir", "Ir", "Ir", "W", "W", "W", "W", "W", "W", "W", "W", "Ir", "Ir", "Ir", "Ir", "Ir", "Ir", "Ir", "Ir", "W", "W", "W", "W", "W", "W", "W", "W", "Ir", "Ir", "Ir", "Ir", "Ir", "Ir", "Ir", "Ir", "W", "W", "W", "W"], "cartesian_positions_angstrom": [[-1.986, 5.995, -13.307], [1.02, 2.999, -13.312], [-0.988, 0.987, -13.312], [-3.987, 3.995, -13.303], [0.516, 5.512, -12.645], [-1.486, 3.493, -12.638], [-6.484, 4.501, -12.64], [-4.485, 6.485, -12.637], [0.017, 1.992, -10.955], [-4.986, 2.978, -10.9], [-2.98, 5.01, -10.901], [2.012, 4.001, -10.887], [-0.47, 4.559, -10.776], [-3.525, 7.47, -10.774], [-2.491, 2.434, -10.677], [-5.523, 5.591, -10.678], [-5.944, 4.123, -8.615], [-2.055, 3.884, -8.602], [2.0, 4.009, -8.344], [-7.968, 3.998, -7.109], [-0.037, 4.002, -7.103], [-4.002, 4.004, -7.094], [-3.978, 6.001, -5.677], [0.002, 1.997, -5.665], [-0.024, 6.008, -5.675], [-2.001, 2.001, -4.245], [-2.001, 6.004, -4.245], [2.001, 2.001, -4.245], [-2.001, 4.002, -2.83], [-6.004, 4.002, -2.83], [2.001, 4.002, -2.83], [0.0, 0.0, -1.415], [0.0, 4.002, -1.415], [-4.002, 4.002, -1.415], [0.0, 2.001, 0.0], [0.0, 6.004, 0.0], [-4.002, 6.004, 0.0], [-2.001, 6.004, 1.415], [2.001, 2.001, 1.415], [-2.001, 2.001, 1.415], [-6.004, 4.002, 2.83], [2.001, 4.002, 2.83], [-2.001, 4.002, 2.83], [0.0, 4.002, 4.245], [-4.002, 4.002, 4.245], [0.0, 0.0, 4.245], [0.039, 5.982, 5.688], [-4.008, 5.995, 5.602], [-0.039, 2.027, 5.683], [-2.021, 5.991, 7.039], [2.014, 2.002, 7.045], [-2.001, 2.011, 7.26], [-6.087, 3.994, 8.281], [-2.038, 4.08, 8.581], [2.147, 3.932, 8.57], [-4.538, 2.548, 10.815], [0.514, 1.563, 10.826], [2.388, 3.644, 11.025], [-2.404, 4.407, 11.014], [-4.019, 6.045, 12.502], [-6.021, 4.044, 12.516], [-1.02, 3.049, 12.546], [0.988, 5.042, 12.542], [1.517, 2.564, 13.28], [-1.545, 5.529, 13.274], [-3.503, 3.57, 13.272], [-0.525, 0.521, 13.273], [-0.02, 4.044, 14.928], [-2.021, 2.041, 14.926], [-3.012, 7.055, 14.925], [-5.032, 5.031, 14.927], [2.486, 3.543, 15.663], [-2.525, 4.546, 15.663], [-4.52, 2.54, 15.661], [0.478, 1.548, 15.662], [-4.022, 6.045, 17.409], [0.982, 5.044, 17.405], [-6.023, 4.044, 17.403], [-1.021, 3.044, 17.406], [-0.518, 0.543, 18.141], [-3.52, 3.545, 18.141], [1.484, 2.544, 18.141], [-1.519, 5.546, 18.14], [-3.022, 7.044, 19.819], [-2.021, 2.042, 19.818], [-5.023, 5.043, 19.819], [-0.02, 4.042, 19.818], [2.482, 3.544, 20.547], [-4.522, 2.543, 20.548], [0.481, 1.542, 20.546], [-2.522, 4.546, 20.546], [-4.024, 6.044, 22.296], [0.979, 5.043, 22.294], [-6.025, 4.043, 22.296], [-1.022, 3.042, 22.287], [-0.522, 0.54, 23.029], [-3.52, 3.543, 23.023], [1.48, 2.543, 23.024], [-1.518, 5.547, 23.028]]}, "structure_relaxed_in_r2scan": {"lattice_angstrom": [[4.002, 4.002, 0.0], [-8.005, 4.002, 0.0], [-1.033, 1.057, 38.063]], "species": ["W", "W", "W", "W", "Ir", "Ir", "Ir", "Ir", "Ir", "Ir", "Ir", "Ir", "Be", "Be", "Be", "Be", "Te", "Te", "Te", "Be", "Be", "Be", "Te", "Te", "Te", "Be", "Be", "Be", "Te", "Te", "Te", "Be", "Be", "Be", "Te", "Te", "Te", "Be", "Be", "Be", "Te", "Te", "Te", "Be", "Be", "Be", "Te", "Te", "Te", "Be", "Be", "Be", "Te", "Te", "Te", "Te", "Te", "Be", "Be", "Ir", "Ir", "Ir", "Ir", "W", "W", "W", "W", "W", "W", "W", "W", "Ir", "Ir", "Ir", "Ir", "Ir", "Ir", "Ir", "Ir", "W", "W", "W", "W", "W", "W", "W", "W", "Ir", "Ir", "Ir", "Ir", "Ir", "Ir", "Ir", "Ir", "W", "W", "W", "W"], "cartesian_positions_angstrom": [[-1.989, 6.005, -13.335], [1.016, 3.016, -13.338], [-0.992, 0.987, -13.338], [-3.989, 4.004, -13.311], [0.509, 5.523, -12.634], [-1.48, 3.49, -12.621], [-6.5, 4.515, -12.623], [-4.485, 6.484, -12.628], [0.014, 1.998, -10.948], [-5.005, 2.991, -10.897], [-2.976, 5.013, -10.895], [2.009, 4.004, -10.888], [-0.45, 4.585, -10.715], [-3.542, 7.439, -10.712], [-2.522, 2.409, -10.605], [-5.466, 5.6, -10.604], [-5.925, 4.125, -8.571], [-2.08, 3.881, -8.566], [2.004, 4.007, -8.336], [-7.956, 4.0, -7.103], [-0.046, 4.006, -7.106], [-4.002, 4.002, -7.054], [-3.977, 6.008, -5.666], [0.001, 2.002, -5.668], [-0.025, 5.999, -5.666], [-2.001, 2.001, -4.245], [-2.001, 6.004, -4.245], [2.001, 2.001, -4.245], [-2.001, 4.002, -2.83], [-6.004, 4.002, -2.83], [2.001, 4.002, -2.83], [0.0, 0.0, -1.415], [0.0, 4.002, -1.415], [-4.002, 4.002, -1.415], [0.0, 2.001, 0.0], [0.0, 6.004, 0.0], [-4.002, 6.004, 0.0], [-2.001, 6.004, 1.415], [2.001, 2.001, 1.415], [-2.001, 2.001, 1.415], [-6.004, 4.002, 2.83], [2.001, 4.002, 2.83], [-2.001, 4.002, 2.83], [0.0, 4.002, 4.245], [-4.002, 4.002, 4.245], [0.0, 0.0, 4.245], [0.033, 5.963, 5.711], [-4.016, 5.978, 5.572], [-0.033, 2.056, 5.685], [-2.051, 5.939, 7.014], [2.028, 1.984, 7.013], [-1.978, 2.017, 7.257], [-6.236, 3.961, 8.265], [-2.37, 4.076, 8.567], [2.571, 3.89, 8.552], [-4.547, 2.433, 10.83], [0.518, 1.762, 10.839], [2.376, 3.582, 11.076], [-2.294, 4.478, 11.035], [-4.021, 6.071, 12.521], [-6.022, 4.073, 12.511], [-1.027, 3.079, 12.58], [1.0, 5.049, 12.566], [1.527, 2.589, 13.324], [-1.558, 5.551, 13.31], [-3.505, 3.588, 13.275], [-0.52, 0.542, 13.281], [-0.02, 4.067, 14.947], [-2.022, 2.059, 14.938], [-3.019, 7.067, 14.934], [-5.02, 5.06, 14.929], [2.493, 3.563, 15.673], [-2.526, 4.563, 15.673], [-4.518, 2.561, 15.665], [0.48, 1.566, 15.67], [-4.022, 6.064, 17.416], [0.983, 5.062, 17.415], [-6.02, 4.061, 17.412], [-1.02, 3.062, 17.415], [-0.516, 0.56, 18.171], [-3.52, 3.562, 18.169], [1.486, 2.56, 18.165], [-1.519, 5.565, 18.165], [-3.023, 7.059, 19.83], [-2.022, 2.056, 19.83], [-5.023, 5.061, 19.827], [-0.02, 4.06, 19.825], [2.482, 3.556, 20.578], [-4.522, 2.56, 20.578], [0.481, 1.559, 20.578], [-2.521, 4.559, 20.576], [-4.026, 6.06, 22.322], [0.98, 5.059, 22.32], [-6.02, 4.059, 22.325], [-1.02, 3.057, 22.321], [-0.517, 0.555, 23.049], [-3.519, 3.559, 23.05], [1.481, 2.557, 23.051], [-1.522, 5.561, 23.048]]}}], "notes_on_the_results": {"notes": ["in cells 1 and 3 the two interfaces together are rich in the semiconductor's anions, as the search could choose among a face's endings and add atoms; a real contact with fewer to draw on could have another barrier", "at hole barriers under 0.00 eV the Fermi level is inside r²SCAN's own valence band, whose holes may hold the barrier up", "the search could add or remove atoms at the chemical potentials given, as if from a reservoir, and the interface energy includes what that gained; had the two crystals been their only source, with pure elements left over, the same cells would give 2.15 J/m², or less if those elements reacted in turn"]}, "run_times": ["structure search with the learned potential PET-MAD, 6 runs (99 to 200 atoms): 525 to 1,175 s each on 16 vCPUs (AMD EPYC).", "r²SCAN relaxation in our DFT code, 4 runs (99 to 168 atoms): 222 to 406 s each on 16 vCPUs (AMD EPYC, Intel Xeon).", "r²SCAN single point in our DFT code (168 atoms): 234 s on 60 vCPUs (AMD EPYC).", "r²SCAN single point in our DFT code, 2 runs (99 to 157 atoms): 142 to 343 s each on 16 vCPUs (AMD EPYC).", "r²SCAN single point in our DFT code (166 atoms): 203 s on 60 vCPUs (Intel Xeon)."]}